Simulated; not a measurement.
{"formula": "Sr4PtTi3O12", "space_group": "P4/m", "property": "band gap", "method": {"name": "HSE06, without phonons or spin–orbit coupling, but for the values that name the coupling", "program": "dft", "known_error": "We have no test on such crystals, and in our tests on nine compounds of Pd, Pt or Ir without moments, none an oxide, fluoride or chloride, HSE06 missed the measured gap by 0.3 eV on average, either way."}, "notes": ["Whether the gap is direct is left open, since the calculated cell is nearly 4 copies of a smaller one, whose bands it folds together.", "If this gap lies between the filled and the empty d levels of Pt, excitations within that shell can absorb light far below it.", "The change that spin–orbit coupling makes to the gap is from HSE06 made self-consistent with it."], "values": {"band_gap_eV": 2.7, "gap_type": null, "least_direct_gap_eV": null, "band_gap_with_spin_orbit_eV": 2.66}, "structure": {"cell": {"a": 5.524, "c": 7.861}, "sites": [["Sr", "4i", 0, 0.5, 0.2533], ["Pt", "1a", 0, 0, 0], ["Ti", "1b", 0, 0, 0.5], ["Ti", "1c", 0.5, 0.5, 0], ["Ti", "1d", 0.5, 0.5, 0.5], ["O", "2g", 0, 0, 0.2536], ["O", "2h", 0.5, 0.5, 0.2508], ["O", "4j", 0.2194, 0.2879, 0], ["O", "4k", 0.2347, 0.7345, 0.5]], "relaxed_in": "r²SCAN", "starting_structure": "a guess, made by putting other elements into another crystal's structure, and relaxing or resizing it with learned potentials"}, "ground_state": {"method": "r²SCAN", "program": "dft", "energy_above_hull_meV_per_atom": 0, "band_gap_eV": 1.48, "band_gap_with_spin_orbit_eV": 1.43, "magnetic_order": "none"}, "notes_on_the_results": {"notes": ["The remaining notes are on the crystal's structure and ground state.", "The crystal's relaxation began in space group P-1 with 20 atoms in the primitive cell, and ended within 0.03 Å of the higher symmetry of space group P4/m."]}, "run_times": {"this_property": ["HSE06 single point with band energies, 2 runs (20 atoms, bands at 2 k-points): 21 s (18 k-points) and 2.4 min (64 k-points) on 16 vCPUs.", "HSE06+SOC single point with band energies (20 atoms, 18 k-points, bands at 2 k-points): 2.4 min on 16 vCPUs (AMD EPYC).", "Together these used 81 vCPU-minutes."]}}